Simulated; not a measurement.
{"formula": "Sr2PdCuSb2", "space_group": "P-6m2", "property": "orbital make-up of the electronic states", "method": {"name": "r²SCAN+rVV10, with Löwdin's projections of the states", "program": "our DFT code", "known_error": "In our tests on 61 crystals, our DFT code and VASP agreed within 0.05 eV on a centre and 1 point on a share nine times in ten, but another choice of orbitals often changes a share by 10 to 60% of itself, and typically moves a centre by 0.1 eV, or by 0.3 for an early metal's d and 0.7 for a metal's p."}, "notes": ["Our DFT code projects the states on free atoms' orbitals, made orthogonal by Löwdin's method, and our own script averages over energy, so counts and shares are approximate.", "A shell's centre is the mean energy of the middle 80% of its filled states, over all its element's atoms, and its marks are the means around their 10% and 90% points. Its count includes its share of the bonds, so a formally empty shell has one too.", "Energies are from the Fermi level, and states are counted down to −12 eV, or −17 for Sb 5s and Sb 5p. A shell may have gaps between its marks, so its centre is a mean and needn't be a level. Weight in a distant band can pull a mark far out, and the centre too.", "Densities of states are of both spins, and are converged to about 5%, except beside narrow peaks and in dips. Those at the Fermi level are averaged over about 0.1 eV, so beside a steep edge they take in its tail.", "The rest of the states lies in shells that aren't named, such as most elements' outer s, or in no orbital, as between the atoms. Most metals' empty p shells aren't projected on, so their neighbours' counts and shares take in part of that weight.", "The empty d shell of Sr is projected on for the shares, and not for the counts.", "The d shell of Sr is wide enough to take in part of the neighbours' states, so its weight at the Fermi level can be too high.", "These states are calculated without spin–orbit coupling, which would split Sb 5p."], "structure": {"cell": {"a": 4.495, "c": 9.052}, "sites": [["Sr", "2g", 0, 0, 0.2487], ["Pd", "1c", "1/3", "2/3", 0], ["Cu", "1f", "2/3", "1/3", 0.5], ["Sb", "1d", "1/3", "2/3", 0.5], ["Sb", "1e", "2/3", "1/3", 0]], "relaxed_in": "r²SCAN+rVV10", "starting_structure": "a calculated one from the Open Quantum Materials Database"}, "values": {"filled_shells": {"Pd 4d": {"electrons_per_atom": 9.5, "centre_eV": -2.63, "lower_mark_eV": -3.9, "upper_mark_eV": -1.2}, "Cu 3d": {"electrons_per_atom": 9.8, "centre_eV": -2.74, "lower_mark_eV": -3.4, "upper_mark_eV": -1.9}, "Sb 5s": {"electrons_per_atom": 1.7, "centre_eV": -9.29, "lower_mark_eV": -9.7, "upper_mark_eV": -5.9}, "Sb 5p": {"electrons_per_atom": 4.4, "centre_eV": -2.26, "lower_mark_eV": -4.3, "upper_mark_eV": -0.4}}, "states_at_the_fermi_level_per_eV_per_atom": 0.24, "mean_states_per_eV_per_atom_in_ranges_from_the_fermi_level": {"−1.5 to 0 eV": 0.69, "−0.3 to 0 eV": 0.51, "0 to 0.3 eV": 0.19, "0 to 1.5 eV": 0.21}, "shares_at_the_fermi_level_percent": {"Sb 5p": 49, "Sr 4d": 18, "Pd 4d": 18, "Cu 3d": 7, "Sb 5s": 2, "the rest": 6}, "states_at_the_fermi_level_per_eV_per_atom_of_its_element": {"Sr 4d": 0.13, "Pd 4d": 0.25, "Cu 3d": 0.099, "Sb 5s": 0.012, "Sb 5p": 0.35}}, "ground_state": {"method": "r²SCAN+rVV10", "program": "our DFT code", "energy_above_hull_meV_per_atom": 0, "magnetic_order": "none"}, "notes_on_the_results": {"notes": ["Within 1.5 eV of the Fermi level the density of states, per eV and atom and averaged over about 0.1 eV, is highest (0.88) at −0.30 eV. Within 1.5 eV of the Fermi level it is lowest (0.081) at +0.90 eV."]}, "run_times": {"this_property": ["Our DFT code, r²SCAN+rVV10 single point with density of states, 2 runs (6 atoms, 324 k-points, 2,312-point k-mesh for the density of states): 20 to 23 s each on 16 vCPUs (AMD EPYC).", "Of these, the runs added for the analysis of the shells (methods run: r²SCAN+rVV10) used 5.3 vCPU-minutes.", "Of these, the runs added for the analysis of the Fermi level (methods run: r²SCAN+rVV10) used 6.1 vCPU-minutes.", "A calculation may also rest on runs that weren't added for it."]}}